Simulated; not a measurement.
{"formula": "Yb3CoSn6", "space_group": "Cmcm", "property": "Bader charges", "method": {"name": "r²SCAN, with Bader's analysis of the density", "program": "our DFT code", "known_error": "In our tests on over 100 crystals, our DFT code's and VASP's mean charges of an element differed by 0.01 e in the median, and by about 0.3 e at most, in perchlorates, where our DFT code's match a calculation with all the electrons."}, "notes": ["Sites are numbered by element in the order of the structure's list, and are given only where an element's atoms differ by 0.05 e or more.", "A Bader charge is not an oxidation state: in a salt it's usually smaller, and in an alloy it also counts how the atoms share the space.", "Our own script averages the atoms' charges, and gives any maximum of the density on a bond between two like atoms of a non-metal or metalloid to those atoms.", "Electrons between the atoms, as in an electride, count as an atom's unless the density has a maximum there.", "The values leave out spin–orbit coupling.", "The remaining notes are on the crystal's structure and ground state.", "r²SCAN binds trivalent Yb too weakly, by about 0.6 eV for each Yb atom beyond its usual error, and divalent YbCl₂ by 0.4, in our tests against measurement. It also puts Yb's filled 4f levels too high, which narrows the gap of a compound of divalent Yb or closes it."], "caution": "The crystal's structure or ground state is in some doubt; see the notes after the results.", "values": {"mean_charges_e": {"Yb": 1.33, "Co": -0.63, "Sn": -0.56}, "charges_of_unlike_sites_e": {"Sn1": -0.93, "Sn2": -0.26, "Sn3": -0.29, "Sn4": -0.8}, "mean_basin_volumes_Å3": {"Yb": 17.6, "Co": 16.2, "Sn": 28.9}}, "structure": {"cell": {"a": 4.621, "b": 16.002, "c": 13.116}, "sites": [["Yb", "4c", 0, 0.0963, 0.25], ["Yb", "8f", 0, 0.0994, 0.595], ["Co", "4c", 0, 0.2941, 0.25], ["Sn", "4c", 0, 0.4512, 0.25], ["Sn", "4c", 0, 0.7309, 0.25], ["Sn", "8f", 0, 0.2444, 0.071], ["Sn", "8f", 0, 0.4301, 0.5773]], "relaxed_in": "r²SCAN", "starting_structure": "a calculated one from the Materials Project"}, "ground_state": {"method": "r²SCAN", "program": "our DFT code", "energy_above_hull_meV_per_atom": 0, "magnetic_order": "none"}, "notes_on_the_results": {"notes": ["The remaining notes are on the crystal's structure and ground state.", "Spin–orbit coupling takes the ground state's density of states at the Fermi level from 0.55 to 1.68 per eV per atom. So large a change may come from a sharp peak, and is then unreliable."]}, "run_times": {"this_property": ["Our DFT code, r²SCAN single point with Bader charges (20 atoms, 180 k-points): 62 s on 16 vCPUs (AMD EPYC)."]}}